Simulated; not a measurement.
{"formula": "NbNi3", "space_group": "Pmmn", "property": "lattice thermal conductivity", "of": {"temperature_K": 600}, "method": {"name": "the phonons' Boltzmann equation with three-phonon, four-phonon and isotope scattering but none by electrons, and wave-like tunnelling between branches, on forces from r²SCAN", "program": "The DFT code, phono3py 4.13 and FourPhonon 1.3, with our own scripts for the force constants", "known_error": "In our test on six metals, against the lattice's part in published calculations that have the electrons' scattering, three came within 15% and three were about 2 to 4 times too high, and four carbides and nitrides that we checked for their high values were 4 to 9 times too high."}, "notes": ["The conductivity is a mean over directions, for the perfect lattice as it is at 0 K, whether or not that survives to this temperature.", "The force constants were fitted to the forces in 140 randomly displaced supercells, without the long-range forces of Born charges, which need a gap.", "In r²SCAN the crystal has no gap, or one of under 0.1 eV. Heat that electrons carry, which is most of a good metal's, is left out, and so is their scattering of phonons. In our test, InAs, InSb and black phosphorus, whose calculated gaps are under 0.1 eV, came within 13% of their measured conductivities. Cu, TiC and θ-TaN came within 15% of the lattice's part in published calculations that have that scattering, but W was 4 times as high. Al was about 2 to 3.5 times as high as published even without it. TiN, HfN, TaC and NbC, which were checked for their high values, were 4 to 9 times as high as published lattice parts.", "The strongest bonds set the cubic forces' share, which says little of a loosely held atom.", "The carriers' medians are weighted by the heat that each mode carries, and that of the free path needn't be the product of the other two. These medians follow whichever modes still carry the heat, so more scattering can raise them.", "Branches are counted from the lowest at each wavevector.", "The phonons' mesh has 1,573 wavevectors, and a listed mode's share of the heat is that of all its equivalent wavevectors together. The modes nearest Γ also stand for the longer waves that the mesh misses, so their shares, and those of the lowest frequencies, depend on the mesh. The four-phonon rates are sampled at random, so the lifetime and share of a mode that is scattered mostly that way can be far off.", "Tunnelling between branches is in the conductivity, and is left out of the shares of the heat and of the medians. Tunnelling isn't calculated again for any figure in grains, with one isotope or without four-phonon scattering.", "The grains' walls are taken to scatter every phonon.", "The heat capacity and the diffusivity too are the vibrations' alone.", "The supercells' electrons are smeared by 0.2 eV, which weakens any anomaly that comes from the Fermi surface.", "Wavevectors q are in the reciprocal axes of the conventional cell."], "structure": {"origin_choice": 2, "cell": {"a": 4.216, "b": 5.062, "c": 4.512}, "sites": [["Nb", "2a", 0.25, 0.25, 0.1505], ["Ni", "2b", 0.25, 0.75, 0.1833], ["Ni", "4e", 0.25, 0.001, 0.6583]], "relaxed_in": "r²SCAN", "starting_structure": "a measured one from the Crystallography Open Database"}, "values": {"conductivity_W_per_m_K": 6.9, "conductivity_by_axis_W_per_m_K": {"a": 6.8, "b": 7.8, "c": 6.0}, "isotopically_pure_conductivity_W_per_m_K": 7.1, "conductivity_in_100_nm_grains_W_per_m_K": 5.9, "lattice_thermal_diffusivity_mm2_per_s": 2.0, "isochoric_heat_capacity_MJ_per_m3_K": 3.38, "heat_carriers": {"median_free_path_nm": 6.4, "median_speed_km_per_s": 2.5, "median_lifetime_ps": 3.2, "percent_of_heat_capacity_that_carries_half_the_heat": 5.8}, "frequency_below_which_heat_is_carried_cm-1": {"50%": 123, "90%": 210}, "percent_of_heat_by_frequency_cm-1": {"0 to 50": 16, "50 to 75": 10, "75 to 100": 12, "100 to 125": 14, "125 to 150": 11, "150 to 175": 11, "175 to 200": 12, "200 to 225": 11, "over 225": 4}, "percent_of_heat_by_branch": {"1": 15, "2": 15, "3": 23, "4": 5, "5": 5, "6": 3, "7 to 24": 34}, "modes_that_carry_the_most_heat": [{"branch": 3, "at": "q = (0, 1/11, 0)", "equivalent_wavevectors": 2, "frequency_cm-1": 38, "speed_km_per_s": 6.3, "lifetime_ps": 30, "percent_of_heat": 1.8}, {"branch": 3, "at": "q = (1/13, 1/11, 1/11)", "equivalent_wavevectors": 8, "frequency_cm-1": 64, "speed_km_per_s": 5.7, "lifetime_ps": 10, "percent_of_heat": 1.6}, {"branch": 3, "at": "q = (1/13, 1/11, 0)", "equivalent_wavevectors": 4, "frequency_cm-1": 50, "speed_km_per_s": 5.8, "lifetime_ps": 17, "percent_of_heat": 1.5}, {"branch": 3, "at": "q = (1/13, 0, 0)", "equivalent_wavevectors": 2, "frequency_cm-1": 39, "speed_km_per_s": 6.3, "lifetime_ps": 23, "percent_of_heat": 1.4}, {"branch": 3, "at": "q = (0, 1/11, 1/11)", "equivalent_wavevectors": 4, "frequency_cm-1": 55, "speed_km_per_s": 6.0, "lifetime_ps": 13, "percent_of_heat": 1.3}, {"branch": 3, "at": "q = (0, 0, 1/11)", "equivalent_wavevectors": 2, "frequency_cm-1": 42, "speed_km_per_s": 6.1, "lifetime_ps": 18, "percent_of_heat": 1.2}, {"branch": 3, "at": "q = (1/13, 0, 1/11)", "equivalent_wavevectors": 4, "frequency_cm-1": 54, "speed_km_per_s": 5.8, "lifetime_ps": 12, "percent_of_heat": 1.2}, {"branch": 3, "at": "q = (1/13, 2/11, 1/11)", "equivalent_wavevectors": 8, "frequency_cm-1": 89, "speed_km_per_s": 5.7, "lifetime_ps": 5.3, "percent_of_heat": 0.7}], "heat_capacity_weighted_anharmonic_linewidth_percent_of_frequency": 1.4, "cubic_forces_at_classical_thermal_displacements_percent_of_harmonic": 20, "four_phonon_percent_of_heat_carrying_phonons_scattering": 18, "tunnelling_percent_of_conductivity": 5}, "ground_state": {"method": "r²SCAN", "program": "dft", "energy_above_hull_meV_per_atom": 0, "magnetic_order": "none"}, "notes_on_the_results": {"notes": ["The conductivity would be 28% higher without four-phonon scattering, and 3% lower in the relaxation-time approximation.", "Our own correction for the longest sound waves, which phono3py's mesh samples poorly, gives 6% of the conductivity.", "A separate calculation of its harmonic spectrum, by frozen waves, found no imaginary mode at its own wavevectors."]}, "run_times": {"this_property": ["Drawing of randomly displaced supercells: 1 s on 4 vCPUs (AMD EPYC).", "r²SCAN single point, 144 runs: from 14 s (24 atoms, 48 k-points) to 92 s (40 atoms, 112 k-points) on 16 vCPUs, summing to 76 min.", "phono3py and FourPhonon, phonon Boltzmann transport with three-phonon scattering and randomly sampled four-phonon processes, after a fit of force constants to given forces (8 atoms, 1,573 three-phonon q-points): 6.0 min on 16 vCPUs (AMD EPYC).", "Together these used 22 vCPU-hours."]}}